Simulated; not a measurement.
{"formula": "PbWO4", "space_group": "I4_1/a", "property": "refractive index and optical absorption", "method": {"name": "r²SCAN by independent particles, moved to HSE06's gap, without excitons, local fields, phonons or spin–orbit coupling", "program": "dft", "known_error": "In our tests on 54 crystals with direct gaps over 1.2 eV, it missed the refractive index measured below the gap by 3% on average, while Abbe numbers were about a quarter too high, and absorption near the edge was often only half the measured."}, "notes": ["If p, d or f levels of Pb and W form a band edge, spin–orbit coupling mixes them, which can shrink the spread between polarisations.", "The onsets share the error of HSE06's gap. In our tests on 35 oxides of early transition metals to which it gave over 4 eV, HSE06's gap was always wider than the measured one, mostly an edge of absorption, by 1.0 eV on average.", "Coordinates of k are in the reciprocal axes of the conventional cell.", "The remaining notes are on the crystal's structure and ground state.", "In a wide-gap oxide of Ti, V, Nb, Ta, Mo or W, the gap in r²SCAN is typically 0 to 15% below the measured edge of absorption, by our tests.", "With spin–orbit coupling a gap in r²SCAN is usually too narrow, so it needn't be nearer the real one than the gap without."], "caution": "Some of these results are doubtful; see the notes after them.", "values": {"refractive_index_at_long_wavelengths": 2.17, "electronic_permittivity": 4.69, "refractive_index_at_589_nm": 2.23, "refractive_index_at_589_nm_by_polarisation": {"across c": 2.25, "along c": 2.18}, "birefringence_at_long_wavelengths": 0.058, "birefringence_at_589_nm": 0.071, "abbe_number": 25, "onset_of_direct_absorption_at_1_per_μm_eV": 4.55, "onset_above_band_gap_eV": 0.12, "onset_of_direct_absorption_at_10_per_μm_eV": 4.57, "direct_absorption_at_589_nm_per_μm": 0, "efficiency_of_an_ideal_solar_cell_0.5_μm_thick_by_direct_absorption_percent": 0.0}, "measured": ["The measured optical gap is about 4.3 eV, the position of a strong exciton doublet, at 6 K, from reflection spectra, on a single crystal, taken here to be of the form with space group I4_1/a (Itoh and Fujita, Physical Review B, 2000).", "The measured refractive index is 2.163, for light of 632.8 nm polarised along c (quoted by Montalto et al., arXiv:1711.03403, 2017).", "The measured refractive index is 2.234, for light of 632.8 nm polarised in the basal plane (quoted by Montalto et al., arXiv:1711.03403, 2017).", "A measured optical gap includes the effect of vibrations, which usually narrow it, by as much as 1 eV in the widest gaps. The exciton's binding lowers it too, and only some calculations include that. It can lie above a calculated one where the gap is indirect or forbidden, or where it is read from a Tauc plot, which depends on the kind of transition that is assumed.", "An index that is measured with visible or near-infrared light lies above its long-wavelength limit, and the more so the nearer the light is to the gap.", "Measured: electronic permittivity 4.3 (single crystal, in the basal plane, 293 K, infrared reflectivity oscillator fit).", "Measured: refractive index 2.3 (single crystal).", "Measured: refractive index 2.27 (at 589 nm, in the basal plane).", "Measured: refractive index 2.18 (at 589 nm, along c).", "Measured: refractive index 2.2685 (stolzite, single crystal, at 589 nm, in the basal plane, relative to air).", "Measured: refractive index 2.182 (stolzite, single crystal, at 589 nm, along c, 298 K).", "Measured: refractive index 2.269 (stolzite, single crystal, at 589 nm, in the basal plane, 298 K).", "Measured: refractive index 2.15 (scheelite (beta, stolzite), at 589 nm, along c).", "Measured: size of the birefringence 0.08 (stolzite, at 589 nm)."], "structure": {"origin_choice": 2, "cell": {"a": 5.481, "c": 12.03}, "sites": [["Pb", "4a", 0, 0.25, 0.125], ["W", "4b", 0, 0.25, 0.625], ["O", "16f", 0.1412, 0.0182, 0.7073]], "relaxed_in": "r²SCAN", "starting_structure": "a measured one from the Crystallography Open Database"}, "ground_state": {"method": "r²SCAN", "program": "dft", "energy_above_hull_meV_per_atom": 0, "magnetic_order": "none"}, "notes_on_the_results": {"notes": ["Every transition is moved up by 0.77 eV, which makes the least direct gap 4.55 eV, as in HSE06. The band gap in HSE06 is 4.43 eV, and without phonons nothing is absorbed between the two.", "The transition across r²SCAN's least direct gap, at a point near k = (0.46, 0.01, 0), is allowed: its Kane energy 2|p|²/m is 2.75 eV, as a mean over polarisations (4.1 across c and 0.00 along c).", "Some polarisation reaches 1 per μm at 4.55 eV, and at 5.09 eV all of them do, a spread of 0.54 eV. By axis, it is first reached at 4.55 eV across c and 5.09 eV along c.", "Up to 12 eV, the mean ε₂, smoothed by 0.1 eV, has peaks of 3.3 at 4.7 eV, 6.1 at 6.6 eV, 6.4 at 7.6 eV and 7.4 at 8.7 eV.", "Spin–orbit coupling, which is left out, narrows the least direct gap by 0.26 eV, and may move the onsets by as much."]}, "run_times": {"this_property": ["HSE06 single point with band energies (12 atoms, 32 k-points, bands at 5 k-points): 11 s on 16 vCPUs (AMD EPYC).", "r²SCAN single point with independent-particle optics (12 atoms, 5×5×5 k-mesh, 101 bands, k·p interpolation between the k-points): 55 s on 4 vCPUs (AMD EPYC).", "r²SCAN single point with independent-particle optics (12 atoms, 5×5×5 k-mesh, 1 k-point for the optics, 32 empty bands): 15 s on 4 vCPUs (AMD EPYC).", "Together these used 7.6 vCPU-minutes."]}}